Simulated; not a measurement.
{"series": "Co(CH2CHCH2)(CO)3* → Co(CH2CHCH)(CO)3* + H* on CoSi(100)", "what_changes": "the layer that covers the face", "about": "These values are gathered from the members' own records, and the series may have further members that aren't given here. A pair of members is compared in the methods that have both. The methods disagree on it if two put it in opposite orders, each by more than any stated margin, and it's otherwise too close to tell if one is within that margin. Signs are counted likewise. A percentage is null where the mean size is within the margin. Agreement between methods doesn't show that they're right.", "quantities": [{"quantity": "the top above the free molecule, in eV", "methods_and_checks": ["Plane-wave PAW DFT. rev-vdW-DF2 made the structures and vibrations, from starts that learned potentials proposed, and r²SCAN+rVV10, optB88-vdW and RPBE are single points on those structures. optB88-vdW is close kin to rev-vdW-DF2, so their agreement shows little. RPBE has no dispersion, so it binds large fragments too weakly, to the slab and to each other. A star marks what is adsorbed. Energies are electronic, with no zero-point energy unless they say so. PET-MAD ran with D3 dispersion. A covered cell keeps its whole layer, and no barrier to getting through that is counted. Against 15 barriers of small molecules on Ru, Rh, Ir and NiAl, derived from measurements (three are those of functionals that match molecular beams, one of them RPBE), the mean absolute error was 0.41 eV (46% of the mean size) in rev-vdW-DF2, 0.50 (55%) in r²SCAN+rVV10, 0.35 (39%) in optB88-vdW and 0.16 (18%) in RPBE. On average rev-vdW-DF2 put the 7 from the gas 0.56 eV (77%) too low, the 5 splittings on the surface 0.29 eV (31%) too low and the 3 recombinations 0.28 eV (22%) too high. In rev-vdW-DF2, 29 differences between them of over 0.2 eV (0.87 on average) were 58% off, and 86% had the right sign. So rev-vdW-DF2 missed our pass mark (0.2 eV and 25%, with differences under 50% off and 85% right in sign). RPBE met it. Trends between faces are barely tested. No measured case had a halogen, a precursor or a large ligand, or was on Mo or a silicide. That check is of clean faces. Among spectators only two values were checked, water's binding among O on Ru and CO's barrier to burning among O on Rh (with 0.44 of a layer, against the measured 0.5), and the mean absolute error was 0.18 eV (20% of the mean size) in rev-vdW-DF2, 0.33 (37%) in r²SCAN+rVV10, 0.18 (21%) in optB88-vdW and 0.27 (30%) in RPBE. These are too few for a pass."], "members": [{"member": "none", "rev-vdW-DF2": -1.46, "r²SCAN+rVV10": -1.76, "optB88-vdW": -1.4, "RPBE": 0.11}, {"member": "CH2CHCH2*, 4 in the cell, or 2.6 a nm²", "note": "Its own record lists doubts.", "rev-vdW-DF2": -0.88, "r²SCAN+rVV10": -1.2, "optB88-vdW": -0.87, "RPBE": 1.53}, {"member": "N(CH3)2*, 4 in the cell, or 2.6 a nm²", "note": "Its own record lists doubts.", "rev-vdW-DF2": -1.22, "r²SCAN+rVV10": -1.61, "optB88-vdW": -1.22, "RPBE": 1.0}, {"member": "CO*, 6 in the cell, or 3.8 a nm²", "note": "Its own record lists doubts.", "r²SCAN+rVV10": -1.4, "optB88-vdW": -0.96, "RPBE": 1.25}, {"member": "CH3*, 8 in the cell, or 5.1 a nm²", "note": "Its own record lists doubts.", "rev-vdW-DF2": -0.6, "r²SCAN+rVV10": -0.64, "optB88-vdW": -0.79, "RPBE": 1.55}, {"member": "I*, 8 in the cell, or 5.1 a nm²", "note": "Its own record lists doubts.", "rev-vdW-DF2": 1.34, "r²SCAN+rVV10": 1.28, "optB88-vdW": 1.39, "RPBE": 4.08}, {"member": "Cl*, 10 in the cell, or 6.4 a nm²", "note": "Its own record lists doubts. ", "rev-vdW-DF2": 0.13, "r²SCAN+rVV10": -0.06, "optB88-vdW": 0.05, "RPBE": 2.73}, {"member": "Si*, 22 in the cell, or 14.1 a nm²", "note": "Its own record lists doubts.", "rev-vdW-DF2": 0.14, "r²SCAN+rVV10": 0.38, "optB88-vdW": 0.01, "RPBE": 1.23}, {"member": "H*, 24 in the cell, or 15.4 a nm²", "note": "Its own record lists doubts.", "rev-vdW-DF2": -0.06, "r²SCAN+rVV10": -0.29, "optB88-vdW": 0.06, "RPBE": 1.83}, {"member": "Co*, 32 in the cell, or 20.5 a nm²", "note": "Its own record lists doubts.", "rev-vdW-DF2": -3.21, "optB88-vdW": -2.94, "RPBE": -0.43}]}]}